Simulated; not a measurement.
{"formula": "ScAu3Zn2", "space_group": "P-3m1", "property": "optical response and colour of a metal", "method": {"name": "r²SCAN", "program": "dft", "known_error": "In our tests on 21 metals, its reflectance near 633 nm missed the measured one by 4 percentage points in the median, but by 19 to 28 in copper, TiN and AuAl₂, and in an earlier test by 38 in VN."}, "notes": ["The spectrum is that of independent particles, without local fields or spin–orbit coupling. The free electrons' damping isn't calculated, but taken as 0.1 eV. The transitions between bands are smeared by 0.1 eV, and their lifetimes, which would smooth peaks and dips, are left out.", "A reflectance is a flat surface's at normal incidence, and the colour is that of its mirror reflection in daylight. They and ε are means over polarisations. The film is free-standing and has that mean ε, and the sunlight is AM1.5G. The sphere is far smaller than the wavelength, and a value for a range is a mean over photon energy.", "r²SCAN puts the filled d bands of Au too high, so any transitions from them begin too low, in a true metal by some tenths of an eV.", "The lowest plasmon is taken as the first energy at which ε₁ rises through zero with an ε₂ under 2, or under 5 if that zero is sharp. The strongest peak of energy loss can lie far higher. Over 8 eV ε₁ often grazes zero, so the plasmon can be many eV wide, and another zero could have counted. Its energy hasn't been tested against measurement."], "values": {"unscreened_plasma_energy_of_free_electrons_eV": 5.4, "least_unscreened_plasma_energy_over_polarisations_eV": 4.32, "polarisation_of_plasmon_and_onset": "across c", "lowest_plasmon_eV": 11.59, "interband_onset_eV": null, "reflectance_percent": {"450 nm": 54, "550 nm": 61, "633 nm": 68, "650 nm": 70}, "permittivity_at_633_nm": {"ε1": -12, "ε2": 13}, "interband_ε2": {"0.5 eV": 138, "0.75 eV": 72, "1 eV": 48, "1.25 eV": 27, "1.5 eV": 18, "2 eV": 12, "3 eV": 9.8, "5 eV": 7.3}, "plasmonic_quality_−ε1/ε2_at_633_nm": 0.95, "colour_CIELAB": {"L*": 83, "a*": 1, "b*": 7, "C*": 7}, "sunlight_absorbed_by_an_opaque_piece_percent": 27, "daylight_through_a_10_nm_film_percent": 32, "width_of_hyperbolic_range_eV": 0.0, "absorption_of_a_small_sphere_in_water_um2_per_um3": {"400 to 700 nm": 22, "700 to 1350 nm": 2.9}, "mean_interband_ε2_from_800_to_2500_nm": 54}, "structure": {"cell": {"a": 4.527, "c": 11.422}, "sites": [["Sc", "2d", "1/3", "2/3", 0.1725], ["Au", "2c", 0, 0, 0.2721], ["Au", "2d", "1/3", "2/3", 0.4276], ["Au", "2d", "1/3", "2/3", 0.9266], ["Zn", "1a", 0, 0, 0], ["Zn", "1b", 0, 0, 0.5], ["Zn", "2d", "1/3", "2/3", 0.6734]], "relaxed_in": "r²SCAN", "starting_structure": "a calculated one from the Alexandria database"}, "ground_state": {"method": "r²SCAN", "program": "dft", "energy_above_hull_meV_per_atom": 45, "magnetic_order": "none"}, "notes_on_the_results": {"notes": ["The free electrons' plasma energy is 5.40 eV (5.9 across c and 4.3 along c). The plasmon is given for light polarised across c, where the crystal conducts best. With the transitions between bands, the lowest plasmon lies at 11.59 eV, where that polarisation's ε₁ rises through zero and ε₂, with the free electrons' part, is 1.5.", "For light polarised across c, the ε₂ of the transitions between bands is already over 1 at 0.3 eV, the lowest energy that is looked at, so no onset is given. A clear window, in which it stays under 1 just above the plasmon, is looked for only where the plasmon lies under 5 eV.", "At 633 nm, by axis, ε is −8.2 + 9.9i across c and −19 + 18i along c. Depending on the polarisation, it reflects 64% across c and 76% along c, a contrast of 12 points.", "The absorption of a small sphere of it in water has no strong, clear peak between 0.5 and 5 eV, but rises to 68 μm² per μm³ by 5 eV. The sphere's plasmon needs ε₁ near −3.5 and a small ε₂.", "From 4.06 eV to 4.27 eV, ε₁ is negative for one polarisation and positive for another. But to count as hyperbolic it has to be larger in size than ε₂ in both, and no such range is 0.05 eV wide. Within that stretch it comes nearest at 4.16 eV, where ε is −1.6 + 6.8i across c and 0.42 + 7.2i along c."]}, "run_times": {"this_property": ["r²SCAN single point with independent-particle optics (12 atoms, 400 k-points, 165 bands, k·p interpolation between the k-points): 3.2 min on 4 vCPUs (Intel Xeon)."]}}